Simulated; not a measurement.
{"formula": "SrCu4Ga2", "space_group": "I4/mcm", "property": "relaxed structure and formation energy", "method": {"name": "r²SCAN", "program": "dft", "known_error": "On alloys and other crystals with few anions or none in our tests, it missed measured formation enthalpies by 0.05 eV per atom and volumes by 1.5% on average. Its competing phases and elements may have used any of our builds. Put on one zero, their energies agreed within 0.13 meV per atom in nine of ten, but about one magnetic run in fifty ended in another state."}, "notes": ["A learned potential took the relaxation's first steps, and DFT finished it. No distortion of lower symmetry was looked for, except any that an order of spins or orbitals brings, so the crystal may be unstable against one.", "The hull is built from a list of measured and predicted phases of these elements, in the same method. Most of those were relaxed by a learned potential and then loosely by DFT, which in a few left the potential's cell as it was.", "In our tests the cohesive energies of 22 transition metals missed by 0.4 eV per atom on average, and a compound carries its elements' errors in proportion.", "The states at the Fermi level are averaged over about 0.1 eV.", "The formation energy is relative to fcc Sr (ferromagnetic in r²SCAN, unlike the real metal; the moments lower that metal by about 8 meV per Sr atom), fcc Cu and α-Ga.", "Our list of phases has no other structure of this formula, so none was compared."], "structure": {"cell": {"a": 7.789, "c": 7.464}, "sites": [["Sr", "4a", 0, 0, 0.25], ["Cu", "16l", 0.1383, 0.6383, 0.1624], ["Ga", "8h", 0.3415, 0.8415, 0]], "relaxed_in": "r²SCAN", "before_relaxation": {"source": "a calculated one from the Alexandria database", "space_group": "I4/mcm", "cell": {"a": 7.876, "c": 7.556}, "sites": [["Sr", "4a", 0, 0, 0.25], ["Cu", "16l", 0.1388, 0.6388, 0.1624], ["Ga", "8h", 0.3412, 0.8412, 0]]}}, "values": {"formation_energy_eV_per_atom": -0.228, "energy_above_hull_meV_per_atom": 30, "cohesive_energy_eV_per_atom": 3.52, "band_gap_eV": 0.0, "states_at_fermi_level_per_eV_per_atom": 0.39, "unenhanced_sommerfeld_coefficient_mJ_per_K2_per_mol_of_atoms": 0.93, "density_g_per_cm3": 7.06, "volume_Å3_per_atom": 16.17, "magnetic_order": "none", "dimensions_of_bonding": 3, "is_polar": false, "nearest_neighbours_Å": {"Cu–Cu": 2.42, "Cu–Ga": 2.53, "Sr–Cu": 3.09}, "neighbours": {"Sr": "8 Cu at 3.09 Å, 8 Ga at 3.48 Å and 2 Sr at 3.73 Å", "Cu": "5 Cu at 2.42 to 3.05 Å, 4 Ga (1 at 2.53, 1 at 2.54 and 2 at 2.62 Å) and 2 Sr at 3.09 Å", "Ga": "8 Cu (2 at 2.53, 2 at 2.54 and 4 at 2.62 Å), 4 Sr at 3.48 Å and 1 Ga at 3.49 Å"}, "lowest_mixture_of_other_formulas": [{"formula": "Cu", "share_of_atoms": 0.571}, {"formula": "SrGa2", "space_group": "P6/mmm", "share_of_atoms": 0.429, "formation_energy_eV_per_atom": -0.602, "structure_is_from": "the Materials Project"}], "energy_above_that_mixture_meV_per_atom": 30}, "notes_on_the_results": {"notes": ["The relaxed crystal is itself among the listed phases, one from Alexandria.", "No lower state came from starting with parallel spins."]}, "run_times": {"relaxation_and_ground_state": ["The learned potential PET-MAD, first guess at the structure, which DFT may not use (14 atoms): 9 s on 4 vCPUs (Intel Xeon).", "r²SCAN single point, 5 runs (14 atoms): from 12 s (45 k-points, spin-polarised) to 30 s (8×8×8 k-mesh) on 4 vCPUs (AMD EPYC), summing to 1.7 min.", "r²SCAN relaxation, 2 runs (14 atoms): 11 s (192 k-points, 6 steps) and 13 s (8×8×8 k-mesh, 4 steps) on 16 vCPUs (AMD EPYC).", "r²SCAN single point with band energies (14 atoms, 192 k-points, bands at 94 k-points): 13 s on 16 vCPUs (AMD EPYC).", "Together these used 17 vCPU-minutes."]}}